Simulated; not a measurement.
{"formula": "Tl2Cu2GeTe4", "space_group": "Fmm2", "property": "electric field gradients and quadrupole couplings", "method": {"name": "r²SCAN+rVV10", "program": "dft", "known_error": "These runs use's own PAW data, which differ from the ground state's."}, "notes": ["The gradients are for atoms at rest. Vzz is the tensor's principal value of largest size. A coupling is the size of eQVzz/h, for the isotope's tabulated quadrupole moment Q (Stone, IAEA, INDC(NDS)-0833, 2021). A site's number counts its element's sites in the structure's order.", "Spin–orbit coupling is left out, which can move the gradients at and beside Tl and Te. In our tests it moved some heavy elements' by next to nothing, and Bi's in Bi₂Se₃ by over half.", "We haven't compared a gradient at Tl with measurement, so the known error doesn't cover it.", "The remaining notes are on the crystal's structure and ground state.", "r²SCAN+rVV10 puts Cu's and Ag's filled d levels too high, so such a compound's gap is typically 0.6 to 1.1 eV too narrow, and can close."], "caution": "Some of these results are doubtful; see the notes after them.", "structure": {"cell": {"a": 11.61, "b": 12.037, "c": 7.017}, "sites": [["Tl", "8b", 0.25, 0.25, 0], ["Cu", "8d", 0.1137, 0, 0.0851], ["Ge", "4a", 0, 0, 0.5024], ["Te", "8c", 0, 0.1654, 0.2553], ["Te", "8d", 0.1762, 0, 0.7357]], "relaxed_in": "r²SCAN+rVV10", "starting_structure": "a calculated one, made by putting other elements into a structure from the Materials Project or the Crystallography Open Database and relaxing it with the learned potential PET-OMat"}, "values": {"sites": {"Tl": {"Vzz_1e21_V_per_m2": 3.59, "asymmetry": 0.92}, "Cu": {"Vzz_1e21_V_per_m2": 1.45, "asymmetry": 0.07, "Vzz_axis": "at 48° to its shortest bond (to Te)", "isotope": "63Cu", "quadrupole_coupling_size_MHz": 7.71, "highest_NQR_line_MHz": 3.86}, "Ge": {"Vzz_1e21_V_per_m2": 0.72, "asymmetry": 0.83, "isotope": "73Ge", "quadrupole_coupling_size_MHz": 3.4, "highest_NQR_line_MHz": 0.533}, "Te1": {"Vzz_1e21_V_per_m2": 40.0, "asymmetry": 0.08}, "Te2": {"Vzz_1e21_V_per_m2": 44.4, "asymmetry": 0.41}}}, "ground_state": {"method": "r²SCAN+rVV10", "program": "dft", "energy_above_hull_meV_per_atom": 21, "magnetic_order": "none"}, "notes_on_the_results": {"notes": ["Among the atoms of Cu, Vzz lies along 2 different directions.", "By Löwdin's projections in the DFT code, Cu's d orbitals hold 9.82 electrons, and dxy + dx²−y² − (dxz + dyz)/2 − dz² is +0.01, with z along the axis of Vzz. These counts move charge from anions to cations, so they compare only between sites with like neighbours, and to about 0.03 electron. A positive imbalance makes Vzz more positive, but uneven p orbitals, which aren't counted, often outweigh it.", "At Tl, Ge, Te1 and Te2, a coarser mesh of k-points may change the gradient by up to a quarter, or by 0.04 × 10²¹ V/m² where it is small.", "Where the asymmetry is near 1, Vzz's sign and axis say little."]}, "run_times": {"this_property": ["r²SCAN+rVV10 single point with electric field gradients (9 atoms, 12×12×12 k-mesh): 3.5 min on 4 vCPUs (Intel Xeon).", "r²SCAN+rVV10 single point with electric field gradients on a coarser k-mesh as a check (9 atoms, 768 k-points): 2.0 min on 4 vCPUs (Intel Xeon).", "r²SCAN+rVV10 single point (9 atoms, 189 k-points): 77 s on 4 vCPUs (Intel Xeon).", "Together these used 27 vCPU-minutes."]}}